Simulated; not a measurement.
{"formula": "Gd2ThMg", "space_group": "P4/mmm", "property": "orbital make-up of the electronic states", "method": {"name": "r²SCAN, with Löwdin's projections of the states", "program": "our DFT code", "known_error": "In our tests on 61 crystals, our DFT code and VASP agreed within 0.05 eV on a centre and 1 point on a share nine times in ten, but another choice of orbitals often changes a share by 10 to 60% of itself, and typically moves a centre by 0.1 eV, or by 0.3 for an early metal's d and 0.7 for a metal's p."}, "notes": ["Our DFT code projects the states on free atoms' orbitals, made orthogonal by Löwdin's method, and our own script averages over energy, so counts and shares are approximate.", "A shell's centre is the mean energy of the middle 80% of its filled states, over all its element's atoms, and its marks are the means around their 10% and 90% points. Its count includes its share of the bonds, so a formally empty shell has one too.", "r²SCAN puts Gd's filled 4f states about 3 eV too high, and its empty ones too low.", "Energies are from the Fermi level, and states are counted down to −12 eV, or −17 for Gd 5d and Th 6d. A shell may have gaps between its marks, so its centre is a mean and needn't be a level. Weight in a distant band can pull a mark far out, and the centre too.", "Densities of states are of both spins, and are converged to about 5%, except beside narrow peaks and in dips. Those at the Fermi level are averaged over about 0.1 eV, so beside a steep edge they take in its tail.", "The rest of the states lies in shells that aren't named, such as most elements' outer s, or in no orbital, as between the atoms. Most metals' empty p shells aren't projected on, so their neighbours' counts and shares take in part of that weight.", "The d shells of Gd and Th are wide enough to take in part of the neighbours' states, so their weight in the filled states and at the Fermi level can be too high.", "The f shell of Th is empty in the free atom, so its count is mixed in from other states, and its weight in the filled states and at the Fermi level depends much on the projection.", "These states are calculated without spin–orbit coupling, which would split Gd 4f, Th 5f and Th 6d.", "The remaining notes are on the crystal's structure and ground state.", "r²SCAN can choose the wrong magnetic order in a metal."], "caution": "The crystal's structure or ground state is in some doubt; see the notes after the results.", "structure": {"cell": {"a": 3.61, "c": 9.227}, "sites": [["Gd", "2g", 0, 0, 0.2617], ["Th", "1c", 0.5, 0.5, 0], ["Mg", "1d", 0.5, 0.5, 0.5]], "relaxed_in": "r²SCAN", "starting_structure": "a calculated one from the Alexandria database"}, "values": {"filled_shells": {"Gd 5d": {"electrons_per_atom": 2.3, "centre_eV": -1.21, "lower_mark_eV": -2.6, "upper_mark_eV": -0.3}, "Gd 4f": {"electrons_per_atom": 7.0, "centre_eV": -5.41, "lower_mark_eV": -5.4, "upper_mark_eV": -5.4}, "Th 6d": {"electrons_per_atom": 3.1, "centre_eV": -1.29, "lower_mark_eV": -2.4, "upper_mark_eV": -0.3}, "Th 5f": {"electrons_per_atom": 0.4, "centre_eV": -0.64, "lower_mark_eV": -1.7, "upper_mark_eV": -0.2}}, "states_at_the_fermi_level_per_eV_per_atom": 0.67, "mean_states_per_eV_per_atom_in_ranges_from_the_fermi_level": {"−1.5 to 0 eV": 1.05, "−0.3 to 0 eV": 0.85, "0 to 0.3 eV": 0.66, "0 to 1.5 eV": 1.16}, "shares_at_the_fermi_level_percent": {"Gd 5d": 47, "Th 6d": 23, "Th 5f": 9, "Gd 4f": 2, "the rest": 18}, "states_at_the_fermi_level_per_eV_per_atom_of_its_element": {"Gd 5d": 0.63, "Gd 4f": 0.029, "Th 6d": 0.62, "Th 5f": 0.24}}, "ground_state": {"method": "r²SCAN", "program": "our DFT code", "energy_above_hull_meV_per_atom": 18, "magnetic_order": "antiferromagnetic"}, "notes_on_the_results": {"notes": ["Within 1.5 eV of the Fermi level the density of states, per eV and atom and averaged over about 0.1 eV, is highest (3.30) at the upper end of that range. Within 1.5 eV of the Fermi level it is lowest (0.63) at +0.15 eV.", "The remaining notes are on the crystal's structure and ground state.", "In its magnetic order, a distortion strains the crystal by up to 0.3%, which is averaged out in the structure that is given."]}, "run_times": {"this_property": ["Our DFT code, r²SCAN single point with density of states (8 atoms, 360 k-points, 1,800-point k-mesh for the density of states, spin-polarised): 86 s on 16 vCPUs (Intel Xeon)."]}}